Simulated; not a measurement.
{"formula": "CaPtAl2Si", "space_group": "I4mm", "property": "relaxed structure and formation energy", "method": {"name": "r²SCAN", "program": "dft", "known_error": "On alloys and other crystals with few anions or none in our tests, it missed measured formation enthalpies by 0.05 eV per atom and volumes by 1.5% on average. Its competing phases and elements may have used one too. Put on one zero, their energies agreed within 0.13 meV per atom in nine of ten, but about one magnetic run in fifty ended in another state."}, "notes": ["A learned potential took the relaxation's first steps, and DFT finished it. No distortion of lower symmetry was looked for, except any that an order of spins or orbitals brings, so the crystal may be unstable against one.", "The values with spin–orbit coupling rest on a further run, with no atom moved. All the others leave it out.", "The hull is built from a list of measured and predicted phases of these elements, in the same method. Most of those were relaxed by a learned potential and then loosely by DFT, which in a few left the potential's cell as it was.", "In our tests the cohesive energies of 22 transition metals missed by 0.4 eV per atom on average, and a compound carries its elements' errors in proportion.", "The states at the Fermi level are averaged over about 0.1 eV.", "The formation energy is relative to fcc Ca, fcc Pt, fcc Al and diamond Si.", "Our list of phases has no other structure of this formula, so none was compared."], "values": {"formation_energy_eV_per_atom": -0.872, "energy_above_hull_meV_per_atom": 0, "cohesive_energy_eV_per_atom": 4.79, "band_gap_eV": 0.0, "states_at_fermi_level_per_eV_per_atom": 0.26, "unenhanced_sommerfeld_coefficient_mJ_per_K2_per_mol_of_atoms": 0.61, "density_g_per_cm3": 5.7, "volume_Å3_per_atom": 18.5, "magnetic_order": "none", "formation_energy_with_spin_orbit_eV_per_atom": -0.865, "band_gap_with_spin_orbit_eV": 0.0, "states_at_fermi_level_with_spin_orbit_per_eV_per_atom": 0.26, "dimensions_of_bonding": 3, "is_polar": true, "nearest_neighbours_Å": {"Pt–Si": 2.44, "Pt–Al": 2.49, "Ca–Si": 3.09}, "neighbours": {"Ca": "4 Si at 3.09 Å, 4 Pt at 3.20 Å and 8 Al (4 at 3.41 and 4 at 3.46 Å)", "Pt": "1 Si at 2.44 Å, 4 Al at 2.49 Å and 4 Ca at 3.20 Å", "Al": "2 Pt at 2.49 Å, 2 Si at 2.63 Å, 4 Al at 2.89 Å and 4 Ca (2 at 3.41 and 2 at 3.46 Å) [distorted cuboctahedron]", "Si": "1 Pt at 2.44 Å, 4 Al at 2.63 Å and 4 Ca at 3.09 Å"}, "lowest_mixture_of_other_formulas": [{"formula": "Ca2Pt3Al9", "space_group": "Cmcm", "share_of_atoms": 0.487, "formation_energy_eV_per_atom": -0.869}, {"formula": "Ca2PtSi3", "space_group": "P6/mmm", "share_of_atoms": 0.365, "formation_energy_eV_per_atom": -0.848, "structure_is_by_analogy": true}, {"formula": "PtAl2", "space_group": "Fm-3m", "share_of_atoms": 0.078, "formation_energy_eV_per_atom": -0.966, "structure_is_from": "the Materials Project"}, {"formula": "CaPtAl4Si2", "space_group": "P4/mmm", "share_of_atoms": 0.07, "formation_energy_eV_per_atom": -0.601, "structure_is_from": "our own calculations"}], "energy_above_that_mixture_meV_per_atom": -21}, "structure": {"cell": {"a": 4.094, "c": 11.035}, "sites": [["Ca", "2a", 0, 0, 0], ["Pt", "2a", 0, 0, 0.3754], ["Al", "4b", 0, 0.5, 0.247], ["Si", "2a", 0, 0, 0.5967]], "relaxed_in": "r²SCAN", "before_relaxation": {"source": "a guess, made by putting other elements into another crystal's structure, and relaxing or resizing it with learned potentials", "space_group": "I4mm", "cell": {"a": 4.128, "c": 10.889}, "sites": [["Ca", "2a", 0, 0, 0], ["Pt", "2a", 0, 0, 0.3719], ["Al", "4b", 0, 0.5, 0.2447], ["Si", "2a", 0, 0, 0.595]]}}, "notes_on_the_results": {"notes": ["The relaxed crystal is itself among the listed phases, one built by analogy with a form of LaPtAl₂Si.", "No moments survive from a start with parallel spins."]}, "run_times": {"relaxation_and_ground_state": ["The learned potential PET-MAD, first guess at the structure, which DFT may not use (5 atoms): 17 s on 4 vCPUs (AMD EPYC).", "r²SCAN single point, 4 runs (5 atoms): from 10 s (128 k-points, spin-polarised) to 20 s (972 k-points) on 4 vCPUs (AMD EPYC), summing to 61 s.", "r²SCAN relaxation (5 atoms, 400 k-points, 7 steps): 17 s on 4 vCPUs (AMD EPYC).", "r²SCAN single point with band energies (5 atoms, 512 k-points, bands at 210 k-points): 22 s on 4 vCPUs (AMD EPYC).", "r²SCAN single point with density of states (5 atoms, 243 k-points, 1,944-point k-mesh for the density of states): 14 s on 4 vCPUs (AMD EPYC).", "r²SCAN+SOC single point with density of states (5 atoms, 243 k-points, 1,944-point k-mesh for the density of states): 15 s on 16 vCPUs (AMD EPYC).", "Together these used 13 vCPU-minutes."]}}